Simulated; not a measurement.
{"material": "amorphous Nb₂O₅ on GaAs", "family": "amorphous insulators on silicon, germanium and other cubic channels", "design": {"channel": "GaAs", "host": "Nb", "guest": null, "share": 0.3, "nitrogen": 0}, "what": "one periodic stack of amorphous Nb₂O₅ and GaAs(001), with two interfaces", "formula": "Ga48Nb36As40O102", "method": "A stack is periodic, with two abrupt interfaces on GaAs(001), and has no native oxide, interlayer, hydrogen or fixed charge. Both of the channel's faces end in Ga. The insulator has just enough extra anions to take the electrons of the faces' cut bonds. The insulator was melted and quenched between the faces by the learned potential PET-MAD, with every mass set to 25 u, under restraints that keep the channel whole, its back bonds free of anions, the anions apart and the film unpolarised. Then r²SCAN relaxed it for up to about eight steps at one k-point, with the channel's inner planes held, and lined up the two sides by the potentials at their atoms. The insulator's edges are medians over 6 cells of the glass alone, which PET-MAD quenched and r²SCAN relaxed. They are from PBE0 with 1/ε∞ of exact exchange, in one snapshot of PET-MAD's zero-point and 300 K vibrations. The channel's edges are HSE06's at r²SCAN's lattice, with the valence edge raised as spin–orbit coupling raises r²SCAN's. The code is our DFT code, but for the channel's lattice and spin–orbit shift and the glass's ε∞, which are VASP's.", "check_against_measurements": {"summary": "This method failed its check, against internal photoemission from one group on 12 channels and photoemission from seven groups on silicon. Between channels, a change in the insulator's conduction edge over the channel's valence edge was 0.68 eV off (root mean square), where 0.5 was allowed and predicting no change gives 0.70. A change of insulator was 0.69 eV off for electrons, against 0.64, and 0.87 for holes, against 0.92. Without silica, both were about twice as far off as predicting no change. Against internal photoemission, the conduction edges of insulators other than silica lay 0.5 eV too low on silicon, on average, and 0.5 eV too high on germanium. Barriers for holes were 0.7 eV too high on average, and Al₂O₃'s and HfO₂'s on silicon 0.9 to 2.3 eV too high. Nine of the alloy channels weren't compared, SiGe among them. The channel's gap, which the barrier for electrons subtracts, is unchecked, as are the density, the permittivity and the bonds.", "properties": {}}, "caveats": ["The potential feels no long-range field, and it sets where the ions near the interface end up, and so the interface's dipole. Melting eight pairs again in r²SCAN moved their mean barriers by up to 0.7 eV, and the standard errors leave that out.", "A stack has a gap if r²SCAN gives it over 0.3 eV at its one k-point. The others are averaged in, and the mean is unsound if they are the majority.", "By our own rule, a cell is partly crystallised if its cations' strongest Bragg peak is over half a perfect crystal's. Glassy ones have 0.15 to 0.4 of it, and some lie between.", "The hybrid's gaps of these glasses can miss those of real films by about 2 eV either way. Silica's is 9.9 eV against a measured 8.9 (Afanas'ev and Stesmans, 2000)."], "this_stack": {"electron_barrier_ev": 1.088, "hole_barrier_ev": 2.948, "r2scan_gap_at_one_k_point_ev": 1.673}, "mean_of_all_stacks": {"electron_barrier_ev": 0.616, "hole_barrier_ev": 3.42, "percent_with_a_gap": 90.0}, "partly_crystallised": false, "strongest_bragg_peak_of_the_cations": 0.219, "mean_atom_of_the_channel_faces": {"bonds_to_insulator_anions": 2.062, "bonds_to_insulator_cations": 0.188, "bonds_along_the_face": 0.0, "share_with_under_four_bonds": 0.0}, "largest_force_left_ev_angstrom": 0.112, "quench_ps": 13.8, "structure_from_learned_potential": {"lattice_angstrom": [[11.336, 0.0, 0.0], [0.0, 11.336, 0.0], [0.0, 0.0, 37.93]], "sites_fractional": [["Ga", 0.0058, 0.0366, 0.3788], ["Ga", 0.235, 0.2468, 0.3755], ["Ga", 0.9885, 0.4842, 0.3672], ["Ga", 0.2798, 0.7713, 0.3766], ["Ga", 0.4602, 0.0215, 0.3849], ["Ga", 0.7658, 0.2932, 0.3708], ["Ga", 0.5253, 0.5251, 0.3692], ["Ga", 0.7216, 0.7389, 0.3745], ["As", 0.1282, 0.3723, 0.334], ["As", 0.3777, 0.1391, 0.3378], ["As", 0.1171, 0.8753, 0.3421], ["As", 0.3813, 0.6382, 0.3347], ["As", 0.6272, 0.3865, 0.3319], ["As", 0.8704, 0.1342, 0.338], ["As", 0.6113, 0.8842, 0.3396], ["As", 0.8761, 0.6369, 0.3376], ["Ga", 0.9992, 0.2481, 0.298], ["Ga", 0.2479, 0.9987, 0.3023], ["Ga", 0.0036, 0.7556, 0.3], ["Ga", 0.2553, 0.5051, 0.2992], ["Ga", 0.5033, 0.2533, 0.2982], ["Ga", 0.7468, 0.996, 0.3012], ["Ga", 0.5078, 0.7589, 0.2979], ["Ga", 0.7577, 0.5108, 0.2979], ["As", 0.125, 0.125, 0.2615], ["As", 0.375, 0.375, 0.2615], ["As", 0.125, 0.625, 0.2615], ["As", 0.375, 0.875, 0.2615], ["As", 0.625, 0.125, 0.2615], ["As", 0.875, 0.375, 0.2615], ["As", 0.625, 0.625, 0.2615], ["As", 0.875, 0.875, 0.2615], ["Ga", 0.0, 0.0, 0.2242], ["Ga", 0.25, 0.25, 0.2242], ["Ga", 0.0, 0.5, 0.2242], ["Ga", 0.25, 0.75, 0.2242], ["Ga", 0.5, 0.0, 0.2242], ["Ga", 0.75, 0.25, 0.2242], ["Ga", 0.5, 0.5, 0.2242], ["Ga", 0.75, 0.75, 0.2242], ["As", 0.125, 0.375, 0.1868], ["As", 0.375, 0.125, 0.1868], ["As", 0.125, 0.875, 0.1868], ["As", 0.375, 0.625, 0.1868], ["As", 0.625, 0.375, 0.1868], ["As", 0.875, 0.125, 0.1868], ["As", 0.625, 0.875, 0.1868], ["As", 0.875, 0.625, 0.1868], ["Ga", 0.0, 0.25, 0.1494], ["Ga", 0.25, 0.0, 0.1494], ["Ga", 0.0, 0.75, 0.1494], ["Ga", 0.25, 0.5, 0.1494], ["Ga", 0.5, 0.25, 0.1494], ["Ga", 0.75, 0.0, 0.1494], ["Ga", 0.5, 0.75, 0.1494], ["Ga", 0.75, 0.5, 0.1494], ["As", 0.125, 0.125, 0.1121], ["As", 0.375, 0.375, 0.1121], ["As", 0.125, 0.625, 0.1121], ["As", 0.375, 0.875, 0.1121], ["As", 0.625, 0.125, 0.1121], ["As", 0.875, 0.375, 0.1121], ["As", 0.625, 0.625, 0.1121], ["As", 0.875, 0.875, 0.1121], ["Ga", 0.9951, 0.0021, 0.073], ["Ga", 0.2578, 0.2449, 0.0751], ["Ga", 0.9963, 0.5006, 0.0747], ["Ga", 0.2522, 0.7506, 0.0751], ["Ga", 0.4956, 0.0046, 0.0744], ["Ga", 0.7523, 0.2507, 0.0725], ["Ga", 0.4971, 0.4995, 0.0743], ["Ga", 0.7543, 0.7492, 0.075], ["As", 0.1316, 0.3742, 0.0417], ["As", 0.3795, 0.1291, 0.0336], ["As", 0.1285, 0.8726, 0.0384], ["As", 0.3764, 0.6284, 0.035], ["As", 0.6202, 0.3795, 0.036], ["As", 0.8697, 0.1237, 0.0325], ["As", 0.6312, 0.8835, 0.0408], ["As", 0.8677, 0.6205, 0.0353], ["Ga", 0.0223, 0.2422, 0.0033], ["Ga", 0.2296, 0.0177, 0.001], ["Ga", 0.0177, 0.7301, 0.0031], ["Ga", 0.2354, 0.5083, 0.0018], ["Ga", 0.5269, 0.2404, 0.9948], ["Ga", 0.7113, 0.0145, 0.9949], ["Ga", 0.5227, 0.7513, 0.0044], ["Ga", 0.7082, 0.528, 0.9973], ["O", 0.0028, 0.7763, 0.5572], ["O", 0.8268, 0.8828, 0.6257], ["O", 0.1855, 0.9958, 0.819], ["O", 0.9069, 0.58, 0.9463], ["O", 0.9267, 0.1348, 0.7528], ["O", 0.2404, 0.4423, 0.9554], ["Nb", 0.4252, 0.6103, 0.4429], ["Nb", 0.2898, 0.9286, 0.6051], ["O", 0.4315, 0.4957, 0.4075], ["Nb", 0.4527, 0.1115, 0.8514], ["O", 0.9512, 0.0169, 0.5795], ["O", 0.8106, 0.0248, 0.816], ["O", 0.7919, 0.8935, 0.5383], ["O", 0.1518, 0.6819, 0.4876], ["O", 0.9235, 0.3957, 0.9046], ["O", 0.9739, 0.8306, 0.9688], ["O", 0.1058, 0.6002, 0.9836], ["O", 0.1173, 0.8915, 0.4319], ["O", 0.7015, 0.4433, 0.8743], ["O", 0.576, 0.0014, 0.8381], ["Nb", 0.1055, 0.6777, 0.5793], ["O", 0.3191, 0.5605, 0.8307], ["O", 0.1613, 0.1474, 0.7565], ["Nb", 0.8713, 0.7114, 0.6245], ["O", 0.8768, 0.39, 0.3907], ["O", 0.9426, 0.2793, 0.4531], ["Nb", 0.0461, 0.4932, 0.9453], ["O", 0.3559, 0.0095, 0.8742], ["O", 0.5665, 0.7705, 0.5487], ["O", 0.94, 0.0841, 0.5049], ["O", 0.1992, 0.0868, 0.6926], ["O", 0.587, 0.9893, 0.4135], ["O", 0.7247, 0.2173, 0.4752], ["O", 0.5043, 0.8422, 0.9641], ["O", 0.8123, 0.6513, 0.6613], ["O", 0.7105, 0.6456, 0.9065], ["Nb", 0.6351, 0.3331, 0.4525], ["O", 0.0367, 0.4788, 0.4844], ["O", 0.7227, 0.2497, 0.7886], ["Nb", 0.3726, 0.6685, 0.8659], ["Nb", 0.0309, 0.6783, 0.8735], ["O", 0.3821, 0.1025, 0.4266], ["Nb", 0.3562, 0.3988, 0.8405], ["O", 0.6263, 0.6548, 0.9776], ["O", 0.5451, 0.6351, 0.8502], ["O", 0.72, 0.4378, 0.9555], ["Nb", 0.3914, 0.9777, 0.5098], ["O", 0.3368, 0.9153, 0.3937], ["Nb", 0.3426, 0.0239, 0.6739], ["O", 0.1223, 0.9326, 0.5217], ["O", 0.3726, 0.1304, 0.8105], ["Nb", 0.8998, 0.914, 0.9329], ["O", 0.0819, 0.4239, 0.8475], ["Nb", 0.218, 0.8885, 0.8566], ["O", 0.9528, 0.8434, 0.4879], ["Nb", 0.9534, 0.947, 0.5352], ["O", 0.648, 0.6035, 0.3934], ["O", 0.137, 0.9689, 0.8925], ["O", 0.031, 0.1925, 0.8187], ["Nb", 0.0005, 0.3082, 0.8645], ["O", 0.4718, 0.3318, 0.9559], ["O", 0.0287, 0.8065, 0.6342], ["O", 0.7735, 0.672, 0.5834], ["Nb", 0.3474, 0.3475, 0.9261], ["O", 0.2486, 0.3155, 0.8126], ["O", 0.2427, 0.3587, 0.4935], ["O", 0.844, 0.2828, 0.8407], ["O", 0.9756, 0.0573, 0.9378], ["O", 0.875, 0.6073, 0.4363], ["Nb", 0.1092, 0.8368, 0.4803], ["O", 0.1026, 0.5552, 0.9029], ["Nb", 0.7117, 0.617, 0.4489], ["Nb", 0.1877, 0.5192, 0.5015], ["O", 0.0875, 0.7861, 0.8391], ["O", 0.7394, 0.7859, 0.4228], ["O", 0.655, 0.2794, 0.4075], ["Nb", 0.7881, 0.4958, 0.916], ["O", 0.8255, 0.9639, 0.8862], ["O", 0.1887, 0.1293, 0.462], ["Nb", 0.5848, 0.7601, 0.929], ["O", 0.271, 0.3081, 0.4191], ["O", 0.1226, 0.1331, 0.9839], ["O", 0.6047, 0.2179, 0.8561], ["O", 0.6177, 0.864, 0.8931], ["Nb", 0.8719, 0.1319, 0.4624], ["O", 0.7581, 0.9894, 0.4656], ["Nb", 0.6392, 0.8992, 0.4496], ["O", 0.1454, 0.9918, 0.6098], ["O", 0.5784, 0.5088, 0.4585], ["O", 0.2292, 0.7303, 0.8856], ["O", 0.3841, 0.2636, 0.8753], ["O", 0.0636, 0.4946, 0.4108], ["O", 0.2405, 0.9771, 0.9537], ["O", 0.5368, 0.9353, 0.4903], ["O", 0.7398, 0.7758, 0.8332], ["Nb", 0.146, 0.0872, 0.9301], ["O", 0.5034, 0.3855, 0.8207], ["Nb", 0.7141, 0.7463, 0.5423], ["O", 0.0572, 0.9222, 0.7308], ["O", 0.2376, 0.7625, 0.5924], ["O", 0.3427, 0.5624, 0.483], ["Nb", 0.0517, 0.0637, 0.7173], ["O", 0.3633, 0.9436, 0.5573], ["O", 0.4561, 0.6822, 0.912], ["O", 0.7122, 0.506, 0.8109], ["Nb", 0.6724, 0.3352, 0.8302], ["O", 0.3574, 0.4725, 0.8898], ["O", 0.9653, 0.7836, 0.903], ["Nb", 0.9735, 0.9581, 0.6285], ["O", 0.3751, 0.1333, 0.5036], ["O", 0.2713, 0.2064, 0.9339], ["O", 0.3668, 0.8078, 0.8404], ["Nb", 0.7167, 0.9262, 0.852], ["Nb", 0.9468, 0.4515, 0.4426], ["O", 0.4605, 0.0336, 0.702], ["O", 0.9272, 0.0601, 0.4213], ["O", 0.3697, 0.0662, 0.6252], ["Nb", 0.8653, 0.163, 0.7975], ["Nb", 0.316, 0.2499, 0.4628], ["O", 0.1686, 0.5513, 0.5492], ["O", 0.7539, 0.918, 0.9562], ["O", 0.7716, 0.4425, 0.4574], ["O", 0.4785, 0.2986, 0.4655], ["O", 0.6232, 0.1308, 0.9774], ["O", 0.0093, 0.3518, 0.9674], ["O", 0.0958, 0.2099, 0.8918], ["O", 0.3164, 0.8717, 0.6524], ["O", 0.29, 0.9136, 0.4745], ["O", 0.8891, 0.6037, 0.8615], ["Nb", 0.2369, 0.0152, 0.4298], ["O", 0.9712, 0.0494, 0.6705], ["O", 0.1546, 0.1042, 0.391], ["O", 0.0064, 0.601, 0.61], ["Nb", 0.1939, 0.1545, 0.8018], ["Nb", 0.7045, 0.6121, 0.8468], ["O", 0.3104, 0.6983, 0.4195], ["O", 0.7318, 0.6757, 0.4952], ["O", 0.5468, 0.7289, 0.4506]]}, "structure_after_r2scan": {"lattice_angstrom": [[11.336, 0.0, 0.0], [0.0, 11.336, 0.0], [0.0, 0.0, 37.93]], "sites_fractional": [["Ga", 0.9972, 0.0271, 0.3786], ["Ga", 0.2269, 0.2392, 0.3762], ["Ga", 0.9819, 0.477, 0.3687], ["Ga", 0.2685, 0.7633, 0.3752], ["Ga", 0.4538, 0.0097, 0.3845], ["Ga", 0.7575, 0.2839, 0.3702], ["Ga", 0.5188, 0.5177, 0.3671], ["Ga", 0.7179, 0.7305, 0.3739], ["As", 0.1246, 0.3698, 0.3349], ["As", 0.3729, 0.135, 0.3386], ["As", 0.111, 0.8717, 0.3414], ["As", 0.378, 0.6366, 0.3337], ["As", 0.6241, 0.381, 0.3308], ["As", 0.8669, 0.1296, 0.3376], ["As", 0.6093, 0.8804, 0.3399], ["As", 0.8738, 0.6314, 0.3382], ["Ga", 0.997, 0.2463, 0.2984], ["Ga", 0.2454, 0.9968, 0.3023], ["Ga", 0.9997, 0.7513, 0.2996], ["Ga", 0.2524, 0.502, 0.2993], ["Ga", 0.4984, 0.2483, 0.2981], ["Ga", 0.744, 0.9933, 0.301], ["Ga", 0.5057, 0.7571, 0.2977], ["Ga", 0.7554, 0.5075, 0.2978], ["As", 0.125, 0.125, 0.2615], ["As", 0.375, 0.375, 0.2615], ["As", 0.125, 0.625, 0.2615], ["As", 0.375, 0.875, 0.2615], ["As", 0.625, 0.125, 0.2615], ["As", 0.875, 0.375, 0.2615], ["As", 0.625, 0.625, 0.2615], ["As", 0.875, 0.875, 0.2615], ["Ga", 0.0, 0.0, 0.2242], ["Ga", 0.25, 0.25, 0.2242], ["Ga", 0.0, 0.5, 0.2242], ["Ga", 0.25, 0.75, 0.2242], ["Ga", 0.5, 0.0, 0.2242], ["Ga", 0.75, 0.25, 0.2242], ["Ga", 0.5, 0.5, 0.2242], ["Ga", 0.75, 0.75, 0.2242], ["As", 0.125, 0.375, 0.1868], ["As", 0.375, 0.125, 0.1868], ["As", 0.125, 0.875, 0.1868], ["As", 0.375, 0.625, 0.1868], ["As", 0.625, 0.375, 0.1868], ["As", 0.875, 0.125, 0.1868], ["As", 0.625, 0.875, 0.1868], ["As", 0.875, 0.625, 0.1868], ["Ga", 0.0, 0.25, 0.1494], ["Ga", 0.25, 0.0, 0.1494], ["Ga", 0.0, 0.75, 0.1494], ["Ga", 0.25, 0.5, 0.1494], ["Ga", 0.5, 0.25, 0.1494], ["Ga", 0.75, 0.0, 0.1494], ["Ga", 0.5, 0.75, 0.1494], ["Ga", 0.75, 0.5, 0.1494], ["As", 0.125, 0.125, 0.1121], ["As", 0.375, 0.375, 0.1121], ["As", 0.125, 0.625, 0.1121], ["As", 0.375, 0.875, 0.1121], ["As", 0.625, 0.125, 0.1121], ["As", 0.875, 0.375, 0.1121], ["As", 0.625, 0.625, 0.1121], ["As", 0.875, 0.875, 0.1121], ["Ga", 0.9967, 0.001, 0.0734], ["Ga", 0.2588, 0.2435, 0.0753], ["Ga", 0.9975, 0.4991, 0.0746], ["Ga", 0.2537, 0.7487, 0.0755], ["Ga", 0.4989, 0.0008, 0.0746], ["Ga", 0.7525, 0.249, 0.0727], ["Ga", 0.4995, 0.4971, 0.0744], ["Ga", 0.7556, 0.7462, 0.0749], ["As", 0.1319, 0.3711, 0.0413], ["As", 0.3826, 0.1268, 0.0343], ["As", 0.1299, 0.8712, 0.039], ["As", 0.3796, 0.6267, 0.0356], ["As", 0.6194, 0.3731, 0.0356], ["As", 0.872, 0.1227, 0.0328], ["As", 0.634, 0.8794, 0.0402], ["As", 0.8673, 0.6152, 0.0346], ["Ga", 0.0259, 0.2371, 0.0024], ["Ga", 0.2364, 0.013, 0.0023], ["Ga", 0.019, 0.7286, 0.0046], ["Ga", 0.241, 0.5051, 0.0032], ["Ga", 0.5272, 0.2321, 0.9941], ["Ga", 0.719, 0.0135, 0.996], ["Ga", 0.5296, 0.742, 0.0044], ["Ga", 0.7139, 0.5121, 0.9955], ["O", 0.9936, 0.748, 0.5556], ["O", 0.8222, 0.8345, 0.6253], ["O", 0.1721, 0.9763, 0.8237], ["O", 0.899, 0.5532, 0.946], ["O", 0.9207, 0.0996, 0.752], ["O", 0.2477, 0.4423, 0.9567], ["Nb", 0.4077, 0.5948, 0.4395], ["Nb", 0.2886, 0.8906, 0.6042], ["O", 0.4184, 0.4831, 0.4034], ["Nb", 0.4404, 0.0897, 0.8538], ["O", 0.9467, 0.9822, 0.5808], ["O", 0.8002, 0.0047, 0.8166], ["O", 0.7842, 0.8691, 0.5393], ["O", 0.1384, 0.6623, 0.4845], ["O", 0.9087, 0.3561, 0.8999], ["O", 0.9872, 0.8187, 0.9669], ["O", 0.1083, 0.5973, 0.9857], ["O", 0.1068, 0.8775, 0.4305], ["O", 0.6919, 0.4159, 0.8731], ["O", 0.5689, 0.9785, 0.8455], ["Nb", 0.0916, 0.653, 0.5801], ["O", 0.3082, 0.5407, 0.8291], ["O", 0.155, 0.1021, 0.7558], ["Nb", 0.8567, 0.6619, 0.6202], ["O", 0.8684, 0.3794, 0.3905], ["O", 0.9277, 0.2616, 0.453], ["Nb", 0.0493, 0.4899, 0.9489], ["O", 0.3355, 0.9972, 0.8779], ["O", 0.5555, 0.7546, 0.5501], ["O", 0.9265, 0.0659, 0.506], ["O", 0.1971, 0.0116, 0.6959], ["O", 0.574, 0.9723, 0.4151], ["O", 0.7122, 0.1984, 0.4732], ["O", 0.5056, 0.821, 0.9626], ["O", 0.8006, 0.5967, 0.6568], ["O", 0.698, 0.6086, 0.9054], ["Nb", 0.6231, 0.3166, 0.4513], ["O", 0.0223, 0.4596, 0.4852], ["O", 0.7123, 0.2256, 0.7867], ["Nb", 0.3599, 0.6434, 0.8657], ["Nb", 0.0155, 0.6593, 0.8745], ["O", 0.3712, 0.0889, 0.4266], ["Nb", 0.3392, 0.375, 0.8377], ["O", 0.6264, 0.637, 0.9772], ["O", 0.5339, 0.6174, 0.8502], ["O", 0.7205, 0.4107, 0.9556], ["Nb", 0.3808, 0.9556, 0.5092], ["O", 0.329, 0.9048, 0.3928], ["Nb", 0.3448, 0.9752, 0.6737], ["O", 0.1116, 0.9095, 0.5212], ["O", 0.3668, 0.0946, 0.812], ["Nb", 0.9033, 0.9038, 0.9334], ["O", 0.1178, 0.3708, 0.8535], ["Nb", 0.2039, 0.8673, 0.8606], ["O", 0.9421, 0.826, 0.4873], ["Nb", 0.9447, 0.9257, 0.5342], ["O", 0.644, 0.592, 0.3918], ["O", 0.1227, 0.9317, 0.8995], ["O", 0.0242, 0.1737, 0.8149], ["Nb", 0.0009, 0.273, 0.8631], ["O", 0.4633, 0.3106, 0.954], ["O", 0.0235, 0.752, 0.6279], ["O", 0.7574, 0.6346, 0.5788], ["Nb", 0.3385, 0.3408, 0.9252], ["O", 0.25, 0.2846, 0.805], ["O", 0.2314, 0.3393, 0.4949], ["O", 0.8402, 0.2628, 0.8368], ["O", 0.9755, 0.049, 0.9415], ["O", 0.8617, 0.5882, 0.4347], ["Nb", 0.0992, 0.8177, 0.4783], ["O", 0.0877, 0.5311, 0.9035], ["Nb", 0.697, 0.5984, 0.4461], ["Nb", 0.1758, 0.5003, 0.5004], ["O", 0.0675, 0.7731, 0.8417], ["O", 0.7306, 0.7721, 0.4223], ["O", 0.6433, 0.2667, 0.4061], ["Nb", 0.7869, 0.4607, 0.9145], ["O", 0.8244, 0.9532, 0.8871], ["O", 0.1783, 0.1122, 0.4621], ["Nb", 0.577, 0.7269, 0.9286], ["O", 0.2614, 0.2956, 0.4206], ["O", 0.1263, 0.1239, 0.9852], ["O", 0.5945, 0.2003, 0.8545], ["O", 0.6268, 0.8332, 0.8957], ["Nb", 0.8596, 0.1131, 0.4627], ["O", 0.7467, 0.9724, 0.4661], ["Nb", 0.6293, 0.8794, 0.4497], ["O", 0.1409, 0.9444, 0.613], ["O", 0.5638, 0.4923, 0.4547], ["O", 0.2106, 0.7009, 0.8847], ["O", 0.3711, 0.2461, 0.8734], ["O", 0.0551, 0.4786, 0.4128], ["O", 0.2529, 0.975, 0.9549], ["O", 0.525, 0.9088, 0.4905], ["O", 0.7371, 0.7541, 0.8356], ["Nb", 0.1434, 0.0707, 0.9318], ["O", 0.4893, 0.3662, 0.8206], ["Nb", 0.7002, 0.7253, 0.5405], ["O", 0.037, 0.8766, 0.7364], ["O", 0.2329, 0.7308, 0.5911], ["O", 0.3282, 0.5418, 0.4798], ["Nb", 0.0442, 0.0127, 0.7186], ["O", 0.3541, 0.9218, 0.5568], ["O", 0.4407, 0.6592, 0.912], ["O", 0.699, 0.4859, 0.8112], ["Nb", 0.6657, 0.3147, 0.8289], ["O", 0.3495, 0.4575, 0.8877], ["O", 0.9415, 0.7575, 0.904], ["Nb", 0.9694, 0.9106, 0.6274], ["O", 0.3659, 0.1115, 0.5029], ["O", 0.2422, 0.2121, 0.9307], ["O", 0.3542, 0.7929, 0.8445], ["Nb", 0.7153, 0.9065, 0.8541], ["Nb", 0.9341, 0.4332, 0.4429], ["O", 0.4688, 0.9918, 0.6991], ["O", 0.9163, 0.0442, 0.4212], ["O", 0.3573, 0.0328, 0.6265], ["Nb", 0.8541, 0.1394, 0.7952], ["Nb", 0.3061, 0.2328, 0.4636], ["O", 0.1623, 0.5354, 0.5475], ["O", 0.7664, 0.9141, 0.9591], ["O", 0.7579, 0.4269, 0.4584], ["O", 0.4681, 0.2828, 0.466], ["O", 0.6243, 0.1224, 0.9774], ["O", 0.0163, 0.3386, 0.9639], ["O", 0.0758, 0.1569, 0.8874], ["O", 0.3345, 0.8262, 0.6495], ["O", 0.2769, 0.8965, 0.4739], ["O", 0.881, 0.5726, 0.8616], ["Nb", 0.2265, 0.0021, 0.4286], ["O", 0.9685, 0.9907, 0.6711], ["O", 0.1453, 0.0962, 0.3905], ["O", 0.9876, 0.5541, 0.6041], ["Nb", 0.1862, 0.1268, 0.8006], ["Nb", 0.6931, 0.5915, 0.8478], ["O", 0.2913, 0.6832, 0.4172], ["O", 0.7082, 0.6705, 0.4912], ["O", 0.5279, 0.7129, 0.4458]]}, "definitions": "The barrier for holes is the channel's valence edge less the insulator's, and that for electrons is the insulator's conduction edge less the channel's. By our own rule, the glass's valence edge passes over one filled level for every 20 anions, which in oxides usually puts it 0.2 to 0.7 eV under the highest, and with nitrogen can put it further. Its conduction edge passes over up to as many empty levels that are spread over fewer than ten atoms.", "run_times": ["r²SCAN and HSE06 on the channel's crystal in our DFT code (8 atoms): 46 s on 16 vCPUs (Intel Xeon).", "melt, quench and vibrations of the glass with PET-MAD, 6 runs (98 atoms): 1,696 to 1,790 s each on 4 vCPUs (Intel Xeon).", "r²SCAN relaxation of the glass in our DFT code, 6 runs (98 atoms): 217 to 749 s each on 16 vCPUs (AMD EPYC, Intel Xeon).", "levels of the glass in our DFT code, once with HSE06 and twice with dielectric-dependent PBE0, 6 runs (98 atoms): 242 to 459 s each on 16 vCPUs (AMD EPYC).", "melt and quench of the insulator on the channel with PET-MAD, 10 runs (226 atoms): 1,109 to 1,940 s each on 16 vCPUs (AMD EPYC).", "r²SCAN relaxation of the stack in our DFT code, 10 runs (226 atoms): 314 to 863 s each on 16 vCPUs (AMD EPYC, Intel Xeon)."]}